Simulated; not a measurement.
{"formula": "Ca3PtN", "space_group": "Pnma", "property": "relaxed structure and formation energy", "method": {"name": "r²SCAN", "program": "our DFT code", "known_error": "On compounds other than oxides and halides in our tests, it missed measured formation enthalpies by 0.06 eV per atom and volumes by 1.6% on average. Its competing phases and elements may have used any of our builds. Put on one zero, their energies agreed within 0.13 meV per atom in nine of ten, but about one magnetic run in fifty ended in another state."}, "notes": ["A learned potential took the relaxation's first steps, and DFT finished it. No distortion of lower symmetry was looked for, except any that an order of spins or orbitals brings, so the crystal may be unstable against one.", "The values with spin–orbit coupling rest on a further run, with no atom moved. All the others leave it out. In our tests on six compounds, our DFT code and VASP differed by 0.01 eV per atom on average in the coupling's effect on the formation energy.", "The hull is built from a list of measured and predicted phases of these elements, in the same method. Most of those were relaxed by a learned potential and then loosely by DFT, which in a few left the potential's cell as it was.", "In our tests the cohesive energies of 22 transition metals missed by 0.4 eV per atom on average, and a compound carries its elements' errors in proportion.", "The states at the Fermi level are averaged over about 0.1 eV.", "A label such as Ca1 counts that element's sites, in the structure's order.", "The formation energy is relative to fcc Ca, fcc Pt and N₂ molecules.", "Our list of phases has no other structure of this formula, so none was compared."], "values": {"formation_energy_eV_per_atom": -0.895, "energy_above_hull_meV_per_atom": 37, "cohesive_energy_eV_per_atom": 4.24, "band_gap_eV": 0.0, "states_at_fermi_level_per_eV_per_atom": 0.52, "unenhanced_sommerfeld_coefficient_mJ_per_K2_per_mol_of_atoms": 1.24, "density_g_per_cm3": 5.15, "volume_Å3_per_atom": 21.22, "magnetic_order": "none", "formation_energy_with_spin_orbit_eV_per_atom": -0.867, "band_gap_with_spin_orbit_eV": 0.0, "states_at_fermi_level_with_spin_orbit_per_eV_per_atom": 0.61, "dimensions_of_bonding": 3, "is_polar": false, "nearest_neighbours_Å": {"Ca–N": 2.41, "Ca–Pt": 2.95}, "neighbours": {"Ca1": "2 N at 2.41 Å (159° apart), 4 Pt (2 at 2.97 to 3.07 and 2 at 3.71 to 3.74 Å) and 8 Ca at 3.40 to 3.43 Å", "Ca2": "2 N at 2.41 and 2.42 Å (156° apart) and 3 Pt (1 at 2.95, 1 at 3.26 and 1 at 3.27 Å)", "Pt": "10 Ca (8 at 2.95 to 3.27 and 2 at 3.71 to 3.74 Å)", "N": "6 Ca (4 at 2.41 and 2 at 2.42 Å) [NCa₆ octahedron]"}, "lowest_mixture_of_other_formulas": [{"formula": "Ca3N2", "space_group": "Ia-3", "share_of_atoms": 0.5, "formation_energy_eV_per_atom": -0.953, "structure_is_from": "the Materials Project"}, {"formula": "Ca3Pt2", "space_group": "R-3", "share_of_atoms": 0.5, "formation_energy_eV_per_atom": -0.911, "structure_is_from": "the Materials Project"}], "energy_above_that_mixture_meV_per_atom": 37}, "structure": {"cell": {"a": 6.735, "b": 9.48, "c": 6.648}, "sites": [["Ca", "4c", 0.0133, 0.25, 0.0654], ["Ca", "8d", 0.2095, 0.0341, 0.7095], ["Pt", "4c", 0.4628, 0.25, 0.9909], ["N", "4a", 0, 0, 0]], "relaxed_in": "r²SCAN", "before_relaxation": {"source": "a calculated one from the Alexandria database", "space_group": "Pnma", "cell": {"a": 6.79, "b": 9.575, "c": 6.683}, "sites": [["Ca", "4c", 0.0136, 0.25, 0.0659], ["Ca", "8d", 0.2082, 0.0346, 0.7082], ["Pt", "4c", 0.4596, 0.25, 0.9893], ["N", "4a", 0, 0, 0]]}}, "notes_on_the_results": {"notes": ["No moments survive from a start with parallel spins."]}, "run_times": {"relaxation_and_ground_state": ["The learned potential PET-MAD, first guess at the structure, which DFT may not use (20 atoms): 12 s on 4 vCPUs (Intel Xeon).", "Our DFT code, r²SCAN single point, 4 runs (20 atoms): from 21 s (72 k-points, light settings) to 58 s (72 k-points, spin-polarised, light settings) on 4 vCPUs, summing to 2.5 min.", "Our DFT code, r²SCAN relaxation (20 atoms, 96 k-points, 5 steps): 41 s on 4 vCPUs (AMD EPYC).", "Our DFT code, r²SCAN single point with band energies (20 atoms, 120 k-points, bands at 126 k-points): 84 s on 4 vCPUs (Intel Xeon 6975P-C).", "Our DFT code, r²SCAN single point with density of states (20 atoms, 54 k-points, 432-point k-mesh for the density of states): 31 s on 4 vCPUs (AMD EPYC 9R05).", "Our DFT code, r²SCAN+SOC single point with density of states (20 atoms, 54 k-points, 432-point k-mesh for the density of states): 83 s on 16 vCPUs (AMD EPYC).", "Together these used 43 vCPU-minutes."]}}